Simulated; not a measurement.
{"formula": "Ra2PbTeO6", "space_group": "Fm-3m", "property": "relaxed structure and formation energy", "method": {"name": "r²SCAN", "program": "dft", "known_error": "On oxides and halides in our tests, it missed measured formation enthalpies by 0.07 eV per atom and volumes by 1% on average."}, "notes": ["A learned potential took the relaxation's first steps, and DFT finished it. No distortion of lower symmetry was looked for, except any that an order of spins or orbitals brings, so the crystal may be unstable against one.", "The values with spin–orbit coupling rest on a further run, with no atom moved. All the others leave it out. In our tests on four compounds of Pb, formation energies lay 0.12 eV per atom below measured enthalpies on average without the coupling, and 0.03 below with it.", "The hull is built from a list of measured and predicted phases of these elements, in the same method. Most of those were relaxed by a learned potential and then loosely by DFT, which in a few left the potential's cell as it was.", "Without spin–orbit coupling, which lowers free atoms of Tl, Pb, Bi and Po, the cohesive energy is too high.", "The formation energy is relative to bcc Ra, fcc Pb, trigonal Te and O₂ molecules.", "Our list of phases has no other structure of this formula, so none was compared.", "Nearly all the compounds of Ra from which the hull is built are copies of like elements' compounds, so a missing competing phase is likelier than usual.", "Radium has no stable isotope, so this crystal is radioactive.", "The gap in r²SCAN is typically 20 to 30% too narrow, by our tests.", "With spin–orbit coupling a gap in r²SCAN is usually too narrow, so it needn't be nearer the real one than the gap without."], "values": {"formation_energy_eV_per_atom": -2.054, "energy_above_hull_meV_per_atom": 0, "cohesive_energy_eV_per_atom": 4.56, "band_gap_eV": 2.26, "gap_is_direct": false, "least_direct_gap_eV": 3.38, "density_g_per_cm3": 8.74, "volume_Å3_per_atom": 16.77, "magnetic_order": "none", "formation_energy_with_spin_orbit_eV_per_atom": -2.011, "band_gap_with_spin_orbit_eV": 2.1, "least_direct_gap_with_spin_orbit_eV": 3.23, "dimensions_of_bonding": 3, "is_polar": false, "nearest_neighbours_Å": {"Te–O": 1.94, "Pb–O": 2.43, "Ra–O": 3.1}, "neighbours": {"Ra": "12 O at 3.10 Å [RaO₁₂ cuboctahedron]", "Pb": "6 O at 2.43 Å [PbO₆ octahedron]", "Te": "6 O at 1.94 Å [TeO₆ octahedron]", "O": "1 Te at 1.94 Å, 1 Pb at 2.43 Å (Te–O–Pb 180°) and 4 Ra at 3.10 Å"}, "shortest_distances_of_other_pairs_Å": {"Ra–Pb": 3.79}, "lowest_mixture_of_other_formulas": [{"formula": "Ra3Te2O9", "space_group": "P6_3/mmc", "share_of_atoms": 0.467, "formation_energy_eV_per_atom": -2.101, "structure_is_by_analogy": true}, {"formula": "Ra3TeO6", "space_group": "P2_1/c", "share_of_atoms": 0.333, "formation_energy_eV_per_atom": -2.363, "structure_is_by_analogy": true}, {"formula": "PbO", "space_group": "P4/nmm", "share_of_atoms": 0.2, "formation_energy_eV_per_atom": -1.248, "structure_is_from": "the Materials Project"}], "energy_above_that_mixture_meV_per_atom": -36}, "structure": {"cell": {"a": 8.754}, "sites": [["Ra", "8c", 0.25, 0.25, 0.25], ["Pb", "4a", 0, 0, 0], ["Te", "4b", 0.5, 0.5, 0.5], ["O", "24e", 0.278, 0, 0]], "relaxed_in": "r²SCAN", "before_relaxation": {"source": "a guess, made by putting other elements into another crystal's structure, with its cell estimated from like compounds, by learned potentials and a fit to DFT's volumes", "space_group": "Fm-3m", "cell": {"a": 8.833}, "sites": [["Ra", "8c", 0.25, 0.25, 0.25], ["Pb", "4a", 0, 0, 0], ["Te", "4b", 0.5, 0.5, 0.5], ["O", "24e", 0.2773, 0, 0]]}}, "notes_on_the_results": {"notes": ["Through its 12 O, Ra shares faces with 6 Ra, 4 Pb and 4 Te, and corners with 12 Ra. Through its 6 O, Pb shares faces with 8 Ra, and corners with 6 Te. Through its 6 O, Te shares faces with 8 Ra, and corners with 6 Pb.", "The relaxed crystal is itself among the listed phases, one built by analogy with a form of Ba₂PbTeO₆.", "No moments survive from a start with parallel spins.", "The band gap is indirect, from X to L. The least direct gap lies at a point near k = (0.65, 0.53, 0.32). Here k is in the reciprocal axes of the conventional cell."]}, "run_times": {"relaxation_and_ground_state": ["The learned potential PET-MAD, first guess at the structure, which DFT may not use (10 atoms): 15 s on 4 vCPUs (AMD EPYC).", "r²SCAN single point, 3 runs (10 atoms): from 7 s (4×4×4 k-mesh) to 13 s (6×6×6 k-mesh) on 4 vCPUs (Intel Xeon), summing to 32 s.", "r²SCAN relaxation (10 atoms, 4×4×4 k-mesh, 5 steps): 35 s on 4 vCPUs (Intel Xeon).", "r²SCAN single point with band energies, 3 runs (10 atoms, 4×4×4 k-mesh): from 7 s (bands at 32 k-points) to 15 s (bands at 31 k-points) on 4 vCPUs (Intel Xeon), summing to 33 s.", "r²SCAN+SOC single point with band energies (10 atoms, 4×4×4 k-mesh, bands at 10 k-points): 39 s on 4 vCPUs (Intel Xeon).", "r²SCAN+SOC single point with band energies (10 atoms, 4×4×4 k-mesh, with a search for the band edges over many further k-points): 57 s on 16 vCPUs (Intel Xeon).", "Together these used 25 vCPU-minutes."]}}